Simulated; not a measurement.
{"formula": "ZnAlAsSe", "space_group": "R3m", "property": "point defect", "of": {"defect": "Dy on Zn's site"}, "method": {"name": "HSE06 supercell at one k-point, with the atoms held where r²SCAN left them after a search in PBEsol, and corrected for its size, with the 4f electrons of Dy held in the core, as many as Dy³⁺ has", "program": "VASP 6.6.1, with our DFT code for the band gap and the permittivities, and pydefect 0.10.1 for the correction", "known_error": "This sort of defect wasn't checked systematically, but donors' levels deeper than 0.1 eV were 0.3 eV from measured ones on average, and anion vacancies' 0.5 eV; any level at which the 4f shell of Dy gains or loses an electron is missing, and so is any charge that needs one."}, "notes": ["The 4f electrons of Dy are held in the core, so any band edge, level or trapping that they would bring is left out.", "This Dy has its usual valence at a charge of +1, so at −1 the last electrons may be trapped on the host's atoms beside it. Only the nearest neighbours are listed, so longer bonds may be left out.", "The remaining notes are on the crystal's structure and ground state.", "The gap in r²SCAN is typically 20 to 30% too narrow, by our tests."], "caution": "Some of these results are doubtful; see the notes after them.", "structure": {"cell": {"a": 4.011, "c": 19.629}, "sites": [["Zn", "3a", 0, 0, 0], ["Al", "3a", 0, 0, 0.496], ["As", "3a", 0, 0, 0.1234], ["Se", "3a", 0, 0, 0.6205]], "relaxed_in": "r²SCAN", "starting_structure": "a calculated one, made by putting other elements into a structure from the Materials Project or the Crystallography Open Database and relaxing it with the learned potential PET-OMat"}, "values": {"host_band_gap_eV": 2.42, "stable_charges": [1, -1], "further_charges_may_be_stable": true, "transition_levels": [{"charges": "+1/-1", "above_valence_band_eV": 2.32, "below_conduction_band_eV": 0.1}]}, "ground_state": {"method": "r²SCAN", "program": "our DFT code", "energy_above_hull_meV_per_atom": 1, "magnetic_order": "none"}, "notes_on_the_results": {"notes": ["Charges from +1 to −3 were calculated, in a supercell of 48 atoms whose images lie 10.6 Å apart. There, at one mean-value k-point, away from Γ, VASP relaxed 18 defect structures with PBEsol, and then, with r²SCAN, the best at each charge that the defect held. A relaxation stops, often at its first step in the second functional, once it is predicted to gain under 4 meV more in the first or 8 meV in the second, and that gain is counted. One that runs out of steps may have up to 50 meV left. The size correction (after Kumagai and Oba) uses a static permittivity of 10.0.", "VASP then ran HSE06 on three of the defect's structures and on the perfect cell, with the atoms held. Those are the states that were stable in r²SCAN or might become so, and the hybrid hasn't tested any other charge. The valence-band top is the perfect cell's highest level, moved by r²SCAN's step from its k-point to the true top, and the gap of 2.4 eV is HSE06's by our DFT code.", "As the Fermi level rises through the gap, the defect's charge goes from +1 to −1. (+1/−1) lies 2.32 eV above the valence-band top and 0.10 eV below the conduction-band bottom. It takes more than one electron at once, but there the charge 0 lies 0.08 eV higher by a hydrogen-like estimate, so near that a negative U isn't shown.", "Counting from the valence-band top, the study from r²SCAN's energies, in the same gap, has (+1/−1) at 2.22 eV.", "At a charge of +1, it has 3 Se at 2.71 Å and 1 As at 2.72 Å, where Zn had 1 As at 2.42 Å and 3 Se at 2.49 Å. At a charge of −1, it has 3 Se at 2.69 to 2.81 Å, 1 As at 2.75 Å and 2 Zn at 2.93 to 3.16 Å, where Zn had 1 As at 2.42 Å and 3 Se at 2.49 Å, and lies 0.3 Å off the site, and one Zn atom has moved 1.1 Å towards the defect's site.", "The level (+1/−1) lies so near the conduction-band bottom that the charge −1 may not be stable. HSE06 often makes so wide a gap too narrow, by a few tenths of an eV or, in the widest, by over 2 eV, so levels may lie further from one edge or both than is given, and one just inside the true gap may be missed."]}, "run_times": {"this_property": ["Our DFT code, r²SCAN single point (4 atoms, 108 k-points): 3 s on 4 vCPUs (AMD EPYC 9R45).", "Our DFT code, HSE06 single point (4 atoms, 108 k-points): 9 s on 16 vCPUs (AMD EPYC).", "Our DFT code, r²SCAN single point with band energies (4 atoms, 196 k-points, bands at 4 k-points): 8 s on 4 vCPUs (AMD EPYC).", "Our DFT code, r²SCAN DFPT Γ-point phonons, permittivity and Born charges with their ground state (4 atoms, 196 k-points, further k-points of its own for the field's response): 57 s on 4 vCPUs (Intel Xeon 6975P-C).", "pydefect, finite-size charge corrections, 22 runs: 2 to 3 s each on 4 vCPUs (AMD EPYC), summing to 55 s.", "Its runs, timed or not, include those on the perfect crystal, and the semilocal search for the defect's structures."]}}